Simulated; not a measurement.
{"formula": "K3Mo2O7Br", "space_group": "P6_3/mmc", "property": "phonon spectrum", "method": {"name": "harmonic phonons by finite displacements in r²SCAN", "program": "The DFT code for the forces and phonopy 4.13 for the interpolation, with our own scripts for the force constants and sums", "known_error": "In our tests of r²SCAN on insulators without moments, the highest optical frequency at Γ, without any longitudinal shift, was typically 1.3% from the measured one (91 crystals) and the entropy at 298 K 1.2% (62), with nine in ten within about 6 and 4%, but one soft polar mode was 30% too low."}, "notes": ["The force constants are from frozen waves at 4 distinct wavevectors, on a superlattice that is at least 11 Å across.", "The LO–TO splitting is from Born charges and ε∞ found by perturbation theory with r²SCAN.", "The sums over the modes are given whether or not the crystal survives to each temperature, and leave out anharmonicity and thermal expansion.", "An instability between the calculated wavevectors could be missed, as could a weak one to a uniform strain.", "The Debye temperature is that of a Debye spectrum with the same mean frequency, and can lie far from the usual one, which rests on the sound waves.", "The dispersion's lines are in the reciprocal axes of the conventional cell, and run from Γ up to the wave that doubles the primitive cell. A point with * is interpolated, which is least sure for the lowest branches, and can make a real mode imaginary. At ζ = 0 the longitudinal modes have their shift for that direction.", "The remaining notes are on the crystal's structure and ground state.", "In a wide-gap oxide of Ti, V, Nb, Ta, Mo or W, the gap in r²SCAN is typically 0 to 15% below the measured edge of absorption, by our tests."], "structure": {"cell": {"a": 5.997, "c": 15.626}, "sites": [["K", "2c", "1/3", "2/3", 0.25], ["K", "4f", "1/3", "2/3", 0.5409], ["Mo", "4e", 0, 0, 0.13], ["O", "2b", 0, 0, 0.25], ["O", "12k", 0.157, 0.314, 0.0917], ["Br", "2d", "1/3", "2/3", 0.75]], "relaxed_in": "r²SCAN", "starting_structure": "a calculated one from the Materials Project"}, "values": {"has_imaginary_modes": false, "highest_frequency_cm-1": 975, "optical_frequencies_at_gamma_cm-1": [34, 34, 37, 37, 45, 45, 53, 53, 54, 54, 55, 55, 62, 63, 74, 74, 78, 81, 81, 89, 89, 91, 92, 93, 93, 95, 95, 105, 105, 112, 112, 115, 115, 124, 124, 135, 137, 143, 151, 198, 198, 212, 212, 234, 243, 284, 284, 288, 288, 316, 334, 334, 334, 334, 335, 335, 335, 335, 347, 410, 419, 835, 883, 883, 884, 884, 892, 892, 892, 892, 922, 964, 964, 973, 975], "frequencies_at_zone_boundary_cm-1": {"A": [18, 18, 18, 18, 45, 45, 48, 48, 48, 48, 50, 50, 54, 54, 54, 54, 72, 72, 74, 74, 84, 84, 84, 84, 84, 84, 94, 94, 94, 94, 111, 111, 111, 111, 118, 118, 118, 118, 140, 140, 158, 158, 205, 205, 205, 205, 239, 239, 286, 286, 286, 286, 334, 334, 334, 334, 335, 335, 335, 335, 344, 344, 415, 415, 884, 884, 884, 884, 892, 892, 892, 892, 923, 923, 964, 964, 974, 974], "M": [19, 29, 45, 47, 47, 53, 54, 56, 57, 65, 71, 72, 72, 73, 77, 77, 80, 85, 88, 89, 91, 91, 94, 94, 95, 97, 98, 99, 102, 104, 107, 107, 113, 118, 121, 123, 134, 135, 142, 142, 142, 149, 199, 208, 212, 214, 218, 227, 283, 288, 297, 302, 306, 322, 323, 324, 325, 335, 336, 342, 342, 348, 384, 412, 815, 844, 883, 884, 893, 894, 914, 917, 938, 945, 958, 959, 972, 973], "L": [25, 25, 45, 45, 55, 55, 56, 56, 58, 58, 68, 68, 74, 74, 78, 78, 84, 84, 88, 88, 94, 94, 94, 94, 96, 96, 97, 97, 103, 103, 109, 109, 111, 111, 128, 128, 129, 129, 138, 138, 148, 148, 207, 207, 215, 215, 217, 217, 286, 286, 299, 299, 322, 322, 322, 322, 324, 324, 336, 336, 345, 345, 400, 400, 831, 831, 883, 883, 894, 894, 915, 915, 942, 942, 959, 959, 973, 973]}, "dispersion_cm-1": {"(ζ, 0, 0)": {"ζ = 0": [0, 0, 0, 34, 34, 37, 37, 45, 45, 53, 53, 54, 55, 55, 56, 62, 63, 74, 74, 78, 81, 84, 89, 89, 91, 92, 93, 93, 95, 105, 105, 112, 112, 115, 115, 123, 124, 135, 137, 143, 147, 151, 198, 198, 212, 212, 234, 243, 284, 284, 288, 293, 316, 334, 334, 334, 334, 335, 335, 335, 338, 347, 410, 419, 835, 883, 883, 884, 884, 892, 892, 892, 922, 943, 964, 964, 973, 975], "ζ = 1/4*": [19, 25, 34, 43, 43, 48, 50, 52, 54, 55, 58, 66, 69, 71, 72, 74, 75, 75, 82, 84, 85, 87, 89, 91, 93, 93, 96, 96, 99, 99, 103, 106, 110, 117, 117, 122, 129, 137, 141, 144, 144, 146, 198, 205, 213, 215, 225, 230, 284, 288, 293, 298, 311, 328, 329, 330, 330, 334, 335, 338, 343, 345, 394, 416, 823, 858, 883, 883, 893, 893, 900, 901, 936, 944, 961, 962, 973, 974], "ζ = 1/2": [19, 29, 45, 47, 47, 53, 54, 56, 57, 65, 71, 72, 72, 73, 77, 77, 80, 85, 88, 89, 91, 91, 94, 94, 95, 97, 98, 99, 102, 104, 107, 107, 113, 118, 121, 123, 134, 135, 142, 142, 142, 149, 199, 208, 212, 214, 218, 227, 283, 288, 297, 302, 306, 322, 323, 324, 325, 335, 336, 342, 342, 348, 384, 412, 815, 844, 883, 884, 893, 894, 914, 917, 938, 945, 958, 959, 972, 973]}, "(ζ, ζ, 0)": {"ζ = 0": [0, 0, 0, 34, 34, 37, 37, 45, 45, 53, 53, 54, 55, 55, 56, 62, 63, 74, 74, 78, 81, 84, 89, 89, 91, 92, 93, 93, 95, 105, 105, 112, 112, 115, 115, 123, 124, 135, 137, 143, 147, 151, 198, 198, 212, 212, 234, 243, 284, 284, 288, 293, 316, 334, 334, 334, 334, 335, 335, 335, 338, 347, 410, 419, 835, 883, 883, 884, 884, 892, 892, 892, 922, 943, 964, 964, 973, 975], "ζ = 1/3*": [53, 53, 54, 56, 56, 60, 64, 64, 67, 71, 71, 72, 72, 72, 75, 75, 75, 77, 82, 82, 83, 83, 90, 94, 94, 97, 97, 103, 104, 104, 106, 108, 112, 112, 119, 119, 139, 139, 139, 146, 146, 147, 204, 205, 205, 217, 217, 227, 290, 290, 295, 295, 307, 325, 325, 326, 326, 332, 332, 341, 343, 343, 383, 411, 813, 843, 889, 889, 889, 889, 927, 927, 934, 934, 957, 957, 971, 973], "ζ = 1/2": [19, 29, 45, 47, 47, 53, 54, 56, 57, 65, 71, 72, 72, 73, 77, 77, 80, 85, 88, 89, 91, 91, 94, 94, 95, 97, 98, 99, 102, 104, 107, 107, 113, 118, 121, 123, 134, 135, 142, 142, 142, 149, 199, 208, 212, 214, 218, 227, 283, 288, 297, 302, 306, 322, 323, 324, 325, 335, 336, 342, 342, 348, 384, 412, 815, 844, 883, 884, 893, 894, 914, 917, 938, 945, 958, 959, 972, 973]}, "(0, 0, ζ)": {"ζ = 0": [0, 0, 0, 34, 34, 37, 37, 45, 45, 53, 53, 54, 54, 55, 55, 63, 69, 74, 74, 78, 81, 81, 89, 89, 91, 92, 93, 93, 95, 95, 105, 105, 112, 112, 115, 115, 124, 124, 135, 137, 143, 172, 198, 198, 212, 212, 234, 243, 284, 284, 288, 288, 334, 334, 334, 334, 335, 335, 335, 335, 340, 347, 410, 419, 883, 883, 884, 884, 892, 892, 892, 892, 922, 924, 964, 964, 974, 975], "ζ = 1/4*": [9, 9, 27, 27, 27, 43, 43, 45, 45, 52, 52, 54, 54, 55, 55, 61, 69, 74, 74, 80, 82, 82, 83, 87, 87, 89, 93, 93, 95, 95, 107, 107, 112, 112, 116, 116, 121, 121, 137, 142, 145, 168, 200, 200, 210, 210, 235, 242, 285, 285, 288, 288, 334, 334, 334, 334, 335, 335, 335, 335, 341, 346, 412, 418, 883, 883, 884, 884, 892, 892, 892, 892, 922, 924, 964, 964, 974, 975], "ζ = 1/2": [18, 18, 18, 18, 45, 45, 48, 48, 48, 48, 50, 50, 54, 54, 54, 54, 72, 72, 74, 74, 84, 84, 84, 84, 84, 84, 94, 94, 94, 94, 111, 111, 111, 111, 118, 118, 118, 118, 140, 140, 158, 158, 205, 205, 205, 205, 239, 239, 286, 286, 286, 286, 334, 334, 334, 334, 335, 335, 335, 335, 344, 344, 415, 415, 884, 884, 884, 884, 892, 892, 892, 892, 923, 923, 964, 964, 974, 974]}}, "density_of_states": {"bin_width_cm-1": 50, "percent_of_modes": [6, 30, 18, 1, 7, 5, 13, 1, 2, 0, 0, 0, 0, 0, 0, 0, 2, 6, 5, 5]}, "mean_frequency_cm-1": 295, "mean_frequency_by_element_cm-1": {"K": 103, "Mo": 286, "O": 412, "Br": 71}, "debye_temperature_of_the_mean_frequency_K": 567, "widest_gap_cm-1": 394, "branch_groups": [{"branches": 42, "range_cm-1": [0, 172], "kinetic_energy_percent": {"K": 42, "O": 29, "Mo": 15, "Br": 14}}, {"branches": 6, "range_cm-1": [198, 243], "kinetic_energy_percent": {"O": 75, "Mo": 22}}, {"branches": 14, "range_cm-1": [283, 348], "kinetic_energy_percent": {"O": 89}}, {"branches": 2, "range_cm-1": [383, 419], "kinetic_energy_percent": {"Mo": 58, "O": 42}}, {"branches": 10, "range_cm-1": [813, 945], "kinetic_energy_percent": {"O": 81, "Mo": 19}}, {"branches": 2, "range_cm-1": [957, 965], "kinetic_energy_percent": {"O": 94}}, {"branches": 2, "range_cm-1": [971, 975], "kinetic_energy_percent": {"O": 100}}], "zero_point_energy_meV_per_atom": 54.9, "vibrational_free_energy_meV_per_atom": {"50 K": 54, "100 K": 49, "200 K": 30, "298 K": 1, "600 K": -124, "1000 K": -345}, "vibrational_entropy_J_per_K_mol_atoms": {"50 K": 5.3, "100 K": 12.9, "200 K": 24.0, "298 K": 31.6, "600 K": 46.9, "1000 K": 59.0}, "isochoric_heat_capacity_J_per_K_mol_atoms": {"50 K": 8.4, "100 K": 13.6, "200 K": 18.1, "298 K": 20.2, "600 K": 23.2, "1000 K": 24.2}, "isochoric_specific_heat_at_298_K_J_per_g_K": 0.524, "mean_on_site_force_constant_N_per_m": {"K": 28, "Mo": 970, "O": 265, "Br": 29}, "rms_displacement_along_one_axis_at_298_K_Å": {"K": 0.17, "Mo": 0.118, "O": 0.179, "Br": 0.183}, "rms_displacement_along_one_axis_at_0_K_Å": {"K": 0.07, "Mo": 0.042, "O": 0.077, "Br": 0.06}, "rms_displacement_by_axis_at_298_K_Å": {"K": {"c": 0.172, "perpendicular to c": 0.169}, "Mo": {"c": 0.097, "perpendicular to c": 0.128}, "O": {"c": 0.152, "perpendicular to c": 0.191}, "Br": {"c": 0.141, "perpendicular to c": 0.201}}}, "ground_state": {"method": "r²SCAN", "program": "dft", "energy_above_hull_meV_per_atom": 12, "magnetic_order": "none"}, "notes_on_the_results": {"notes": ["The optical frequencies at Γ are without the shift of the longitudinal modes, which takes none above the highest.", "The zone's boundary is listed only where a wave doubles the cell. The softest mode there has 37% of its kinetic energy on Mo, 23% on O, 21% on K and 19% on Br, and moves the atoms mostly perpendicular to c."]}, "run_times": {"this_property": ["r²SCAN single point (26 atoms, 32 k-points): 16 s on 4 vCPUs (AMD EPYC).", "r²SCAN single point, 46 runs: from 10 s (26 atoms, 32 k-points) to 27 s (52 atoms, 16 k-points) on 16 vCPUs, summing to 14 min.", "r²SCAN DFPT permittivity and Born charges with their ground state (26 atoms, 32 k-points, further k-points of its own for the field's response): 20 s on 16 vCPUs (AMD EPYC).", "phonopy, phonon spectrum and thermal properties from given force constants (26 atoms): 5 s on 4 vCPUs (AMD EPYC).", "phonopy, phonon density of states from given force constants (26 atoms): 3 s on 4 vCPUs (AMD EPYC).", "phonopy, phonon dispersion from given force constants (26 atoms): 2 s on 4 vCPUs (AMD EPYC).", "Together these used 3.8 vCPU-hours."]}}